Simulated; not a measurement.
{"material": "P6₃/mcm Ti₅Si₃(10-10) on Pmmn Cu₃Al(100)", "family": "joints between two conductors", "design": {"substrate": "Cu3Al", "film": "Ti5Si3", "fit": 1}, "method": "One abrupt interface between two stoichiometric slabs in vacuum, at 0 K, with the film strained to the substrate. Indices are on the axes of each space group's standard setting. Each crystal was relaxed beforehand in r²SCAN+rVV10 in VASP. The learned potential PET-MAD ranked its faces and endings, and with D3 chose the arrangement, and but for magnetic metals and some other magnets set the film's thinning and inner displacements and each slab's far face, which DFT holds as they are. r²SCAN+rVV10 in our DFT code (PAW, 480 eV, dipole correction) relaxed up to 6 Å on each side of the interface, and the same atoms of each slab alone, for up to three pairs of endings. The values are those of the pair with the highest work of separation less the cost of its two cuts, which is the potential's less what the bare slabs gain in DFT.", "check_against_measurements": {"summary": "The works were compared with published values for 30 pairs. The 6 pairs of solid elements, whose values rest on estimated surface energies, were 0.27 J/m² off (root mean square), but the 24 of a metal on a carbide, nitride or boride, mostly measured as liquid drops and then raised by 28% (the median by which the solid metals' calculated surface energies exceed their liquids' measured surface tensions), were 1.3 J/m² too high on average, and their differences hardly beat predicting none (1.15 against 1.26 J/m²). The work functions of 41 faces, nearly all of elements, were 0.31 eV off, and 0.11 eV too low on average. Works between other compounds, and the distance, are unchecked. About a fifth of the library was added after this comparison: most of its magnets, ordered alloys and semimetals, every crystal of over 24 atoms, and those with Pr, Nd or a noble gas.", "properties": {"work of separation": {"bar": "missed, with an error in a change of 1.18 J/m², against a bar of 0.45 and 1.44 for predicting no change", "least_change_taken_as_resolved": "1.45 J/m²"}, "contact potential": {"bar": "missed, with an error in a change of 0.41 eV, against a bar of 0.30 and 0.82 for predicting no change", "least_change_taken_as_resolved": "0.45 eV"}}}, "warnings": ["Nothing tests how far the two crystals would react in time, or whether this interface could be grown. Other faces, endings or oxygen contents can give very different values."], "substrate": {"formula": "Cu3Al", "space_group": "Pmmn", "lattice_lengths_A": [4.175, 5.096, 4.498], "face": "(100)", "cells_in_the_ending": 1, "outer_planes_before_relaxing": "Cu₃Al, Cu₃Al at 2.1 Å", "on_the_relaxed_bare_face": "each element's outermost atom lies at a depth of 0.0 Å for Al and 0.1 Å for Cu", "bare_work_function_eV": 4.91}, "film": {"formula": "Ti5Si3", "space_group": "P6_3/mcm", "lattice_lengths_A": [7.44, 7.44, 5.104], "face": "(10-10)", "cells_in_the_ending": 1, "outer_planes_before_relaxing": "Ti₂, Ti₂ at 0.5 Å, Si₂ at 0.9 Å, Si₂ at 2.3 Å", "on_the_relaxed_bare_face": "each element's outermost atom lies at a depth of 0.0 Å for Ti and 0.5 Å for Si", "note": "The lattice lengths are the unstrained crystal's, and the bare levels the strained film's.", "bare_work_function_eV": 3.62}, "fit": "3 cells of Ti₅Si₃(10-10) on 5 of Cu₃Al(100), with [0001] along [010], in 114.6 Å² and 216 atoms; the film is strained by +0.8% and −0.1% in the plane and −0.2% along its normal", "values": {"work_of_separation_J_per_m2": 3.48, "shortest_distance_across_A": 2.37, "contact_potential_eV": -1.29}, "standard_errors": {"work_of_separation_J_per_m2": 0.15, "contact_potential_eV": 0.52, "shortest_distance_across_A": 0.05}, "definitions": {"work_of_separation_J_per_m2": "The energy to part the interface into two relaxed slabs, with the film still strained.", "shortest_distance_across_A": "The shortest distance between an atom of the substrate and one of the film.", "contact_potential_eV": "The film's work function less the substrate's, on the bare faces that join.", "standard_errors": "Rough allowances for tied endings, a field in a slab, charge in r²SCAN's bands or a semimetal's gap on the k-mesh. They aren't statistical, and leave out the method's own error."}, "search": ["the learned potential PET-MAD, with D3's dispersion, relaxed 30 placings of 3 pairs of endings, and has a work of separation of 3.76 J/m² for this one", "Cu₃Al ends, before relaxing and in one cell of its face, in Cu₃Al, Cu₃Al at 2.1 Å", "Ti₅Si₃ ends, before relaxing and in one cell of its face, in Ti₂, Ti₂ at 0.5 Å, Si₂ at 0.9 Å, Si₂ at 2.3 Å"], "other_endings": ["in the same DFT with Ti₅Si₃ ending in Si₂, Ti₂ at 0.4 Å, Ti₂ at 0.9 Å, Ti₂Si₂ at 2.5 Å, which ranks 0.28 J/m² behind: contact potential −0.25 eV and work of separation 3.18 J/m², with a bare work function of 4.66 eV for Ti₅Si₃ and Si–Cu nearest across (its joined cell's furthest atom, of Cu, moved 0.61 Å)", "in the same DFT with Ti₅Si₃ ending in Ti₂Si₂, Ti₂ at 1.6 Å, Ti₂ at 2.1 Å, Si₂ at 2.5 Å, which ranks 0.62 J/m² behind: contact potential −0.96 eV and work of separation 2.87 J/m², with a bare work function of 3.96 eV for Ti₅Si₃ and Si–Cu nearest across (its joined cell's furthest atom, of Cu, moved 0.99 Å)", "another pair of endings ties with the first, in this ranking or in the potential's alone, so its values could have come first"], "bonding": "shortest distance across 2.37 Å (Si–Cu, the film's atom first); contacts within 1.17 times their covalent radii and 0.7 Å of both atoms' shortest: Si–Cu 3.5 per nm² at 2.37–2.44 Å, Ti–Cu 28.8 per nm² at 2.45–3.25 Å, Si–Al 0.9 per nm² at 2.65 Å, Ti–Al 9.6 per nm² at 2.66–3.17 Å", "structure": {"cell_A": [[0.0, 5.096, 0.0], [-22.491, 0.0, 0.0], [0.0, 0.0, 38.4]], "symbols": "Cu Cu Cu Al Cu Cu Cu Al Cu Cu Cu Al Cu Cu Cu Al Cu Cu Cu Al Cu Cu Cu Al Cu Cu Cu Al Cu Cu Cu Al Cu Cu Cu Al Cu Cu Cu Al Cu Cu Cu Al Cu Cu Cu Al Cu Cu Cu Al Cu Cu Cu Al Cu Cu Cu Al Cu Cu Cu Al Cu Cu Cu Al Cu Cu Cu Al Cu Cu Cu Al Cu Cu Cu Al Cu Cu Cu Al Cu Cu Cu Al Cu Cu Cu Al Cu Cu Cu Al Cu Cu Cu Al Cu Cu Cu Al Cu Cu Cu Al Cu Cu Cu Al Cu Cu Cu Al Cu Cu Cu Al Ti Ti Si Si Ti Ti Ti Ti Si Si Si Si Ti Ti Ti Ti Ti Ti Si Si Ti Ti Ti Ti Si Si Si Si Ti Ti Ti Ti Ti Ti Si Si Ti Ti Ti Ti Si Si Si Si Ti Ti Ti Ti Ti Ti Si Si Ti Ti Ti Ti Si Si Si Si Ti Ti Ti Ti Ti Ti Si Si Ti Ti Ti Ti Si Si Si Si Ti Ti Ti Ti Ti Ti Si Si Ti Ti Ti Ti Si Si Si Si Ti Ti Ti Ti", "substrate_atoms": 120, "positions_from_the_learned_potential_A": [[-14.24, 5.09, 7.48], [-16.49, 3.82, 7.48], [-16.48, 1.27, 7.48], [-14.24, 2.55, 7.38], [-17.27, 2.55, 9.55], [-15.02, 3.81, 9.55], [-15.01, 1.28, 9.55], [-17.26, 5.1, 9.54], [-14.24, 5.1, 11.62], [-16.49, 3.82, 11.62], [-16.49, 1.27, 11.62], [-14.25, 2.55, 11.62], [-17.28, 2.61, 13.69], [-15.0, 3.85, 13.67], [-15.01, 1.31, 13.67], [-17.26, 0.07, 13.66], [-14.23, 0.08, 15.76], [-16.42, 3.96, 15.67], [-16.42, 1.43, 15.69], [-14.23, 2.67, 15.76], [-16.98, 2.86, 17.75], [-14.9, 4.03, 18.41], [-14.74, 1.4, 17.8], [-16.99, 0.28, 17.69], [-9.74, 5.09, 7.48], [-11.99, 3.82, 7.48], [-11.99, 1.27, 7.48], [-9.74, 2.55, 7.38], [-12.77, 2.55, 9.55], [-10.52, 3.81, 9.55], [-10.52, 1.28, 9.55], [-12.76, 5.1, 9.54], [-9.75, 5.1, 11.62], [-11.99, 3.82, 11.62], [-11.99, 1.27, 11.62], [-9.75, 2.55, 11.62], [-12.76, 2.54, 13.66], [-10.52, 3.83, 13.64], [-10.54, 1.27, 13.66], [-12.77, 0.01, 13.66], [-9.78, 0.02, 15.73], [-12.01, 3.83, 15.65], [-11.99, 1.28, 15.76], [-9.8, 2.52, 15.66], [-12.67, 2.51, 17.83], [-10.56, 3.77, 17.62], [-10.56, 1.33, 18.3], [-12.65, 5.0, 17.77], [-5.24, 5.09, 7.48], [-7.49, 3.82, 7.48], [-7.49, 1.27, 7.48], [-5.24, 2.55, 7.38], [-8.28, 2.55, 9.55], [-6.02, 3.81, 9.55], [-6.02, 1.28, 9.55], [-8.26, 5.1, 9.54], [-5.25, 5.1, 11.62], [-7.49, 3.82, 11.62], [-7.49, 1.27, 11.62], [-5.25, 2.55, 11.62], [-8.26, 2.56, 13.66], [-6.02, 3.82, 13.71], [-6.02, 1.29, 13.71], [-8.26, 0.02, 13.68], [-5.33, 0.04, 15.77], [-7.53, 3.87, 15.74], [-7.52, 1.31, 15.75], [-5.26, 2.59, 15.92], [-8.42, 2.63, 17.67], [-6.3, 3.82, 17.98], [-6.22, 1.32, 17.94], [-8.4, 0.05, 17.88], [-0.75, 5.09, 7.48], [-2.99, 3.82, 7.48], [-2.99, 1.27, 7.48], [-0.74, 2.55, 7.38], [-3.78, 2.55, 9.55], [-1.52, 3.81, 9.55], [-1.52, 1.28, 9.55], [-3.76, 5.1, 9.54], [-0.75, 5.1, 11.62], [-2.99, 3.82, 11.62], [-2.99, 1.27, 11.62], [-0.76, 2.55, 11.62], [-3.78, 2.52, 13.73], [-1.52, 3.74, 13.72], [-1.53, 1.2, 13.73], [-3.77, 5.08, 13.7], [-0.7, 4.88, 15.8], [-3.02, 3.82, 15.76], [-3.06, 1.27, 15.83], [-0.67, 2.31, 15.83], [-3.8, 2.14, 18.38], [-1.72, 3.31, 17.77], [-1.73, 0.76, 17.79], [-4.08, 4.76, 17.83], [-18.74, 5.09, 7.48], [-20.99, 3.82, 7.48], [-20.98, 1.27, 7.48], [-18.73, 2.55, 7.38], [-21.77, 2.55, 9.55], [-19.51, 3.81, 9.55], [-19.51, 1.28, 9.55], [-21.76, 5.1, 9.54], [-18.74, 5.1, 11.62], [-20.99, 3.82, 11.62], [-20.99, 1.27, 11.62], [-18.75, 2.55, 11.62], [-21.75, 2.51, 13.73], [-19.51, 3.83, 13.76], [-19.51, 1.29, 13.75], [-21.75, 5.05, 13.72], [-18.66, 5.07, 15.81], [-20.97, 3.65, 15.9], [-20.9, 1.05, 15.86], [-18.74, 2.52, 15.96], [-21.48, 2.08, 17.99], [-19.55, 4.16, 17.98], [-18.97, 1.61, 18.46], [-22.09, 4.57, 18.21], [-14.77, 4.37, 30.93], [-11.23, 1.82, 30.93], [-12.16, 4.37, 31.01], [-13.84, 1.82, 31.02], [-10.2, 4.36, 29.43], [-15.8, 1.82, 29.43], [-13.0, 0.54, 28.88], [-13.0, 3.09, 28.87], [-10.72, 1.81, 28.5], [-15.29, 4.36, 28.5], [-11.52, 4.37, 27.12], [-14.48, 1.82, 27.12], [-9.25, 0.54, 26.74], [-9.25, 3.09, 26.74], [-12.07, 1.82, 26.21], [-13.93, 4.36, 26.21], [-11.12, 4.37, 24.61], [-14.89, 1.81, 24.61], [-15.94, 4.36, 24.62], [-10.07, 1.83, 24.61], [-13.93, 4.38, 23.04], [-12.09, 1.84, 23.04], [-16.76, 0.52, 22.49], [-16.79, 3.07, 22.48], [-14.48, 1.86, 22.12], [-11.56, 4.4, 22.12], [-15.3, 4.33, 20.76], [-10.74, 1.79, 20.72], [-13.07, 0.61, 20.32], [-13.0, 3.15, 20.29], [-15.9, 1.78, 19.95], [-10.19, 4.34, 19.97], [-7.27, 4.37, 30.93], [-3.74, 1.82, 30.93], [-4.67, 4.37, 31.01], [-6.34, 1.82, 31.02], [-2.7, 4.36, 29.43], [-8.31, 1.82, 29.43], [-5.51, 0.54, 28.88], [-5.51, 3.09, 28.87], [-3.22, 1.81, 28.5], [-7.79, 4.36, 28.5], [-4.03, 4.37, 27.12], [-6.99, 1.82, 27.12], [-1.76, 0.54, 26.74], [-1.76, 3.09, 26.74], [-4.58, 1.82, 26.21], [-6.43, 4.36, 26.21], [-3.62, 4.37, 24.62], [-7.38, 1.81, 24.62], [-8.43, 4.36, 24.61], [-2.57, 1.83, 24.62], [-6.42, 4.36, 23.03], [-4.56, 1.83, 23.03], [-9.23, 0.54, 22.47], [-9.24, 3.1, 22.45], [-6.92, 1.81, 22.13], [-4.04, 4.38, 22.12], [-7.74, 4.38, 20.67], [-3.2, 1.84, 20.73], [-5.45, 0.53, 20.29], [-5.46, 3.08, 20.32], [-8.28, 1.83, 19.99], [-2.59, 4.39, 19.98], [-22.27, 4.37, 30.93], [-18.73, 1.82, 30.93], [-19.66, 4.37, 31.01], [-21.34, 1.82, 31.02], [-17.69, 4.36, 29.43], [-0.81, 1.82, 29.43], [-20.5, 0.54, 28.88], [-20.5, 3.09, 28.87], [-18.22, 1.81, 28.5], [-0.29, 4.36, 28.5], [-19.02, 4.37, 27.12], [-21.98, 1.82, 27.12], [-16.75, 0.54, 26.74], [-16.75, 3.09, 26.74], [-19.57, 1.82, 26.21], [-21.43, 4.36, 26.21], [-18.61, 4.36, 24.62], [-22.39, 1.82, 24.62], [-0.95, 4.37, 24.63], [-17.57, 1.81, 24.62], [-21.42, 4.38, 23.09], [-19.59, 1.81, 23.08], [-1.74, 0.56, 22.49], [-1.74, 3.11, 22.49], [-21.95, 1.84, 22.13], [-19.07, 4.36, 22.13], [-0.23, 4.38, 20.8], [-18.29, 1.75, 20.78], [-20.53, 0.54, 20.32], [-20.51, 3.08, 20.3], [-0.77, 1.86, 19.91], [-17.75, 4.26, 19.96]], "relaxed_positions_A": [[-14.24, 5.09, 7.48], [-16.49, 3.82, 7.48], [-16.48, 1.27, 7.48], [-14.24, 2.55, 7.38], [-17.27, 2.55, 9.55], [-15.02, 3.81, 9.55], [-15.01, 1.28, 9.55], [-17.26, 5.1, 9.54], [-14.24, 5.1, 11.62], [-16.49, 3.82, 11.62], [-16.49, 1.27, 11.62], [-14.25, 2.55, 11.62], [-17.3, 2.62, 13.71], [-15.02, 3.86, 13.68], [-15.02, 1.31, 13.67], [-17.29, 0.08, 13.67], [-14.23, 0.09, 15.79], [-16.42, 3.96, 15.69], [-16.41, 1.42, 15.69], [-14.23, 2.68, 15.76], [-16.95, 2.85, 17.78], [-14.9, 4.06, 18.5], [-14.74, 1.42, 17.82], [-17.0, 0.28, 17.7], [-9.74, 5.09, 7.48], [-11.99, 3.82, 7.48], [-11.99, 1.27, 7.48], [-9.74, 2.55, 7.38], [-12.77, 2.55, 9.55], [-10.52, 3.81, 9.55], [-10.52, 1.28, 9.55], [-12.76, 5.1, 9.54], [-9.75, 5.1, 11.62], [-11.99, 3.82, 11.62], [-11.99, 1.27, 11.62], [-9.75, 2.55, 11.62], [-12.76, 2.55, 13.67], [-10.53, 3.83, 13.65], [-10.56, 1.27, 13.67], [-12.79, 0.03, 13.67], [-9.78, 0.04, 15.74], [-12.01, 3.86, 15.67], [-11.98, 1.31, 15.79], [-9.78, 2.54, 15.65], [-12.7, 2.56, 17.82], [-10.56, 3.79, 17.63], [-10.59, 1.38, 18.38], [-12.66, 5.04, 17.8], [-5.24, 5.09, 7.48], [-7.49, 3.82, 7.48], [-7.49, 1.27, 7.48], [-5.24, 2.55, 7.38], [-8.28, 2.55, 9.55], [-6.02, 3.81, 9.55], [-6.02, 1.28, 9.55], [-8.26, 5.1, 9.54], [-5.25, 5.1, 11.62], [-7.49, 3.82, 11.62], [-7.49, 1.27, 11.62], [-5.25, 2.55, 11.62], [-8.26, 2.57, 13.66], [-6.04, 3.81, 13.72], [-6.03, 1.28, 13.72], [-8.28, 0.02, 13.69], [-5.32, 0.05, 15.79], [-7.52, 3.89, 15.77], [-7.51, 1.32, 15.77], [-5.23, 2.61, 15.93], [-8.43, 2.64, 17.69], [-6.3, 3.85, 18.0], [-6.21, 1.38, 17.97], [-8.41, 0.07, 17.91], [-0.75, 5.09, 7.48], [-2.99, 3.82, 7.48], [-2.99, 1.27, 7.48], [-0.74, 2.55, 7.38], [-3.78, 2.55, 9.55], [-1.52, 3.81, 9.55], [-1.52, 1.28, 9.55], [-3.76, 5.1, 9.54], [-0.75, 5.1, 11.62], [-2.99, 3.82, 11.62], [-2.99, 1.27, 11.62], [-0.76, 2.55, 11.62], [-3.79, 2.51, 13.74], [-1.53, 3.72, 13.73], [-1.55, 1.18, 13.75], [-3.79, 5.07, 13.72], [-0.67, 4.83, 15.82], [-3.0, 3.83, 15.77], [-3.04, 1.28, 15.87], [-0.63, 2.26, 15.84], [-3.77, 2.11, 18.46], [-1.72, 3.29, 17.78], [-1.71, 0.73, 17.8], [-4.08, 4.75, 17.84], [-18.74, 5.09, 7.48], [-20.99, 3.82, 7.48], [-20.98, 1.27, 7.48], [-18.73, 2.55, 7.38], [-21.77, 2.55, 9.55], [-19.51, 3.81, 9.55], [-19.51, 1.28, 9.55], [-21.76, 5.1, 9.54], [-18.74, 5.1, 11.62], [-20.99, 3.82, 11.62], [-20.99, 1.27, 11.62], [-18.75, 2.55, 11.62], [-21.75, 2.51, 13.74], [-19.53, 3.84, 13.78], [-19.52, 1.31, 13.76], [-21.77, 5.06, 13.74], [-18.66, 5.05, 15.82], [-20.96, 3.61, 15.92], [-20.88, 1.0, 15.88], [-18.74, 2.49, 16.0], [-21.46, 2.04, 18.02], [-19.55, 4.16, 18.0], [-18.93, 1.62, 18.54], [-22.11, 4.54, 18.29], [-14.77, 4.35, 31.01], [-11.24, 1.81, 31.01], [-12.16, 4.35, 31.09], [-13.84, 1.81, 31.09], [-10.2, 4.35, 29.51], [-15.81, 1.8, 29.51], [-13.01, 0.53, 28.96], [-13.0, 3.08, 28.95], [-10.72, 1.8, 28.58], [-15.29, 4.35, 28.58], [-11.52, 4.36, 27.2], [-14.48, 1.8, 27.2], [-9.25, 0.53, 26.82], [-9.26, 3.08, 26.82], [-12.07, 1.81, 26.29], [-13.93, 4.35, 26.29], [-11.11, 4.36, 24.68], [-14.89, 1.8, 24.68], [-15.94, 4.35, 24.68], [-10.06, 1.82, 24.67], [-13.92, 4.39, 23.11], [-12.09, 1.83, 23.11], [-16.74, 0.51, 22.53], [-16.8, 3.06, 22.53], [-14.47, 1.88, 22.16], [-11.56, 4.41, 22.17], [-15.27, 4.27, 20.83], [-10.75, 1.74, 20.79], [-13.08, 0.58, 20.37], [-12.97, 3.12, 20.31], [-15.89, 1.74, 20.0], [-10.21, 4.31, 20.0], [-7.28, 4.35, 31.01], [-3.74, 1.81, 31.01], [-4.67, 4.35, 31.09], [-6.35, 1.81, 31.09], [-2.7, 4.35, 29.51], [-8.31, 1.8, 29.51], [-5.51, 0.53, 28.96], [-5.51, 3.08, 28.95], [-3.22, 1.8, 28.58], [-7.79, 4.35, 28.58], [-4.03, 4.36, 27.2], [-6.99, 1.8, 27.2], [-1.76, 0.53, 26.82], [-1.76, 3.08, 26.82], [-4.58, 1.81, 26.29], [-6.43, 4.35, 26.29], [-3.63, 4.36, 24.68], [-7.38, 1.8, 24.68], [-8.43, 4.34, 24.68], [-2.57, 1.81, 24.68], [-6.43, 4.34, 23.08], [-4.56, 1.81, 23.09], [-9.23, 0.53, 22.53], [-9.24, 3.09, 22.49], [-6.92, 1.78, 22.18], [-4.05, 4.34, 22.16], [-7.75, 4.4, 20.69], [-3.22, 1.84, 20.78], [-5.46, 0.51, 20.3], [-5.49, 3.06, 20.33], [-8.28, 1.84, 20.03], [-2.59, 4.38, 20.02], [-22.27, 4.35, 31.01], [-18.73, 1.81, 31.01], [-19.66, 4.35, 31.09], [-21.34, 1.81, 31.09], [-17.7, 4.35, 29.51], [-0.81, 1.8, 29.51], [-20.5, 0.53, 28.96], [-20.5, 3.08, 28.95], [-18.22, 1.8, 28.58], [-0.3, 4.35, 28.58], [-19.02, 4.36, 27.2], [-21.98, 1.8, 27.2], [-16.75, 0.53, 26.82], [-16.75, 3.08, 26.82], [-19.57, 1.81, 26.29], [-21.43, 4.35, 26.29], [-18.62, 4.34, 24.69], [-22.39, 1.81, 24.68], [-0.95, 4.36, 24.68], [-17.57, 1.79, 24.69], [-21.41, 4.36, 23.15], [-19.59, 1.81, 23.13], [-1.76, 0.55, 22.52], [-1.74, 3.09, 22.53], [-21.95, 1.8, 22.17], [-19.07, 4.38, 22.18], [-0.22, 4.38, 20.86], [-18.29, 1.72, 20.84], [-20.52, 0.52, 20.35], [-20.51, 3.07, 20.34], [-0.78, 1.85, 19.95], [-17.74, 4.24, 20.0]], "largest_force_eV_per_A": 0.024}, "run_times": ["structure search with the learned potential PET-MAD and D3 (216 atoms): 406 s on 16 vCPUs (AMD EPYC).", "r²SCAN+rVV10 relaxation of a slab in our DFT code, 7 runs (96 to 216 atoms): 115 to 2,455 s each on 16 vCPUs (Intel Xeon).", "r²SCAN+rVV10 single point of a slab in our DFT code, 3 runs (216 atoms): 261 to 451 s each on 60 vCPUs (AMD EPYC, Intel Xeon).", "r²SCAN+rVV10 single point of a slab in our DFT code, 4 runs (96 to 120 atoms): 66 to 225 s each on 16 vCPUs (Intel Xeon)."]}